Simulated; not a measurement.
{"formula": "CaSb2F12", "space_group": "C2", "property": "relaxed structure and formation energy", "method": {"name": "r²SCAN+rVV10", "program": "dft", "known_error": "On layered crystals in our tests, it missed measured formation enthalpies by 0.08 eV per atom and volumes by 1.9% on average; but in 131 F-rich crystals, r²SCAN+rVV10, mostly without a U, made every volume smaller than the measured one, by 6% on average. Its competing phases and elements may have used any of our builds. Put on one zero, their energies agreed within 0.13 meV per atom in nine of ten, but about one magnetic run in fifty ended in another state."}, "notes": ["The values with spin–orbit coupling rest on a further run, with no atom moved. All the others leave it out.", "The hull is built from a list of measured and predicted phases of these elements, in the same method. Most of those were relaxed by a learned potential and then loosely by DFT, which in a few left the potential's cell as it was.", "A label such as F1 counts that element's sites, in the structure's order.", "The formation energy is relative to fcc Ca, rhombohedral Sb and F₂ molecules.", "The gap of a halide in r²SCAN+rVV10 is typically 25 to 35% too narrow, by our tests."], "caution": "Some of these results are doubtful; see the notes after them.", "structure": {"cell": {"a": 5.096, "b": 8.77, "c": 9.594, "beta": 100.7}, "sites": [["Ca", "2a", 0, 0, 0], ["Sb", "4c", 0.0962, 0.6661, 0.2765], ["F", "4c", 0.0956, 0.5188, 0.8573], ["F", "4c", 0.0995, 0.8121, 0.8574], ["F", "4c", 0.1589, 0.1678, 0.8576], ["F", "4c", 0.1881, 0.6643, 0.6269], ["F", "4c", 0.21, 0.0076, 0.6267], ["F", "4c", 0.2154, 0.3262, 0.6263]], "relaxed_in": "r²SCAN+rVV10", "before_relaxation": {"source": "a calculated one from the Open Quantum Materials Database", "space_group": "P1", "cell": {"a": 4.768, "b": 5.136, "c": 8.524, "alpha": 91.01, "beta": 104.82, "gamma": 117.36}, "sites": [["Ca", "1a", 0, 0, 0], ["Sb", "1a", 0.0919, 0.5077, 0.6725], ["Sb", "1a", 0.3974, 0.7068, 0.259], ["F", "1a", 0.0245, 0.5514, 0.0559], ["F", "1a", 0.1341, 0.3855, 0.3476], ["F", "1a", 0.194, 0.9456, 0.2781], ["F", "1a", 0.2933, 0.2739, 0.6506], ["F", "1a", 0.3456, 0.8162, 0.5713], ["F", "1a", 0.4541, 0.6832, 0.8754], ["F", "1a", 0.501, 0.4425, 0.1515], ["F", "1a", 0.6217, 0.0015, 0.1312], ["F", "1a", 0.7143, 0.3403, 0.4896], ["F", "1a", 0.7812, 0.8617, 0.4354], ["F", "1a", 0.8515, 0.2225, 0.7976], ["F", "1a", 0.9532, 0.7638, 0.7588]]}}, "values": {"formation_energy_eV_per_atom": -2.874, "energy_above_hull_meV_per_atom": 7, "cohesive_energy_eV_per_atom": 4.1, "band_gap_eV": 5.71, "gap_is_direct": false, "least_direct_gap_eV": 5.8, "density_g_per_cm3": 4.03, "volume_Å3_per_atom": 14.04, "magnetic_order": "none", "formation_energy_with_spin_orbit_eV_per_atom": -2.869, "band_gap_with_spin_orbit_eV": 5.72, "least_direct_gap_with_spin_orbit_eV": 5.79, "dimensions_of_bonding": 2, "is_polar": true, "nearest_neighbours_Å": {"Sb–F": 1.85, "Ca–F": 2.26}, "neighbours": {"Ca": "6 F at 2.26 Å [CaF₆ octahedron, angles 86 to 99°]", "Sb": "6 F (2 at 1.85, 1 at 1.86 and 3 at 1.95 Å) [SbF₆ octahedron, angles 82 to 98°]", "F1, F2 and F3": "1 Sb at 1.95 Å and 1 Ca at 2.26 Å", "F4, F5 and F6": "1 Sb at 1.85 to 1.86 Å"}, "shortest_distances_of_other_pairs_Å": {"Ca–Sb": 3.92}, "lowest_mixture_of_other_formulas": [{"formula": "SbF5", "space_group": "I4/m", "share_of_atoms": 0.8, "formation_energy_eV_per_atom": -2.438, "structure_is_by_analogy": true}, {"formula": "CaF2", "space_group": "Fm-3m", "share_of_atoms": 0.2, "formation_energy_eV_per_atom": -4.289, "structure_is_from": "the Materials Project"}], "energy_above_that_mixture_meV_per_atom": -66}, "notes_on_the_results": {"notes": ["DFT reaches this structure both by itself and after a learned potential has taken the relaxation's first steps. No distortion of lower symmetry was looked for, except any that an order of spins or orbitals brings, so the crystal may be unstable against one.", "The crystal's relaxation began in space group P1 with 15 atoms in the primitive cell, and ended within 0.03 Å of the higher symmetry of space group C2.", "Through its 6 F, Ca shares corners with 6 Sb. Through its 6 F, Sb shares corners with 3 Ca.", "The strongest bonds, judged by their lengths, form layers, and the shortest contact between those is F–F at 2.81 Å.", "The crystal lies 7 meV per atom above another structure of this formula, one built by analogy with a form of MnSb₂F₁₂, in space group P-1. That structure has a formation energy of −2.882 eV per atom and 14.2 Å³ per atom, and is listed with 15 atoms in its primitive cell. On its own mesh of k-points, that structure's gap is 5.9 eV in r²SCAN+rVV10.", "No moments survive from a start with parallel spins.", "The band gap is indirect, from the zone-boundary point k = (0, 1, 0) to Γ. The least direct gap lies at Γ. Here k is in the reciprocal axes of the conventional cell."]}, "run_times": {"relaxation_and_ground_state": ["The learned potential PET-MAD, first guess at the structure, which DFT may not use (15 atoms): 18 s on 4 vCPUs (Intel Xeon).", "r²SCAN+rVV10 single point, 2 runs (15 atoms, 60 k-points, spin-polarised): 8 to 9 s each on 16 vCPUs (AMD EPYC).", "r²SCAN+rVV10 single point (15 atoms, 32 k-points): 22 s on 4 vCPUs (Intel Xeon).", "r²SCAN+rVV10 relaxation, 5 runs (15 atoms): from 7 s (32 k-points, 4 steps) to 30 s (60 k-points, 5 steps) on 16 vCPUs, summing to 80 s.", "r²SCAN+rVV10 single point with band energies, 2 runs (15 atoms, 60 k-points): 15 s (bands at 133 k-points) and 20 s (bands at 30 k-points) on 16 vCPUs.", "r²SCAN+rVV10+SOC single point with band energies (15 atoms, 32 k-points, bands at 13 k-points): 14 s on 16 vCPUs (AMD EPYC).", "Together these used 42 vCPU-minutes."]}}